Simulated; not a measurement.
{"formula": "Bi2Te2Se", "space_group": "R-3m", "property": "point defect", "of": {"defect": "Te vacancy"}, "method": {"name": "r²SCAN+rVV10 supercell at one k-point, searched from several starting structures in PBEsol, corrected for its size, and set against HSE06's band edges", "program": "VASP 6.6.1, with our DFT code for the band edges and the permittivity, and pydefect 0.10.1 for the correction", "known_error": "Seven anion vacancies' levels were 0.6 eV from measured ones on average; formation energies were 0.5 eV off for Schottky and Frenkel pairs, nearly all in halides, and a like calculation of neutral oxygen vacancies was 0.8 eV off."}, "notes": ["Charges from +2 to 0 were calculated, in a supercell of 50 atoms whose images lie 11.4 Å apart. There, at one mean-value k-point, away from Γ, VASP relaxed seven defect structures with PBEsol, and then, with r²SCAN+rVV10, the best at each charge that the defect held. A relaxation stops, often at its first step in the second functional, once it is predicted to gain under 4 meV more in the first or 8 meV in the second, and that gain is counted. One that runs out of steps may have up to 50 meV left. The size correction (after Kumagai and Oba) uses a static permittivity of 18 to 83 by axis.", "The remaining notes are on the crystal's structure and ground state.", "The ground state's two gaps alone don't show whether spin–orbit coupling has inverted the bands.", "Without spin–orbit coupling, the gap in r²SCAN+rVV10 of a compound of Pb, Bi or Po can be far wider than the real one, as it is in PbTe and Bi₂Te₃.", "With spin–orbit coupling a gap in r²SCAN+rVV10 is usually too narrow, unless the bands are inverted, so it needn't be nearer the real one than the gap without."], "caution": "Some of these results are doubtful; see the notes after them.", "values": {"host_band_gap_eV": 0.71, "stable_charges": [2, 0], "further_charges_may_be_stable": true, "transition_levels": [{"charges": "+2/0", "above_valence_band_eV": 0.53, "below_conduction_band_eV": 0.18}], "formation_energy_with_fermi_level_at_valence_band_top_eV": {"+2": 0.23, "+1": 0.91, "0": 1.29}, "formation_energy_with_fermi_level_in_mid_gap_eV": 0.94, "growth_for_these_energies": {"favours_the_defect": "most", "chemical_potentials_from_elements_at_0_K_eV": {"Te": -0.5}, "in_equilibrium_with": ["elemental Bi", "solid Bi₂Se₃ from the Materials Project"]}, "opposite_growth": {"chemical_potentials_from_elements_at_0_K_eV": {"Te": 0.0}, "in_equilibrium_with": ["elemental Te"], "adds_to_formation_energy_eV": 0.5}, "capture_of_a_carrier": {"charge_before": 0, "captures": "hole", "zero_phonon_line_eV": 0.38, "relaxation_energy_eV": 0.31, "mean_phonon_energy_meV": 7, "huang_rhys_factor": 45.5, "classical_barrier_to_nonradiative_capture_eV": 0.0, "emission_peak_if_radiative_eV": null, "emission_width_at_300_K_eV": null}}, "structure": {"cell": {"a": 4.303, "c": 30.935}, "sites": [["Bi", "6c", 0, 0, 0.3931], ["Te", "6c", 0, 0, 0.2168], ["Se", "3a", 0, 0, 0]], "relaxed_in": "r²SCAN+rVV10", "starting_structure": "a calculated one from the Materials Project"}, "ground_state": {"method": "r²SCAN+rVV10", "program": "our DFT code", "energy_above_hull_meV_per_atom": 0, "magnetic_order": "none"}, "notes_on_the_results": {"notes": ["Aligned by the mean electrostatic potential, HSE06's valence-band top lies 0.15 eV below r²SCAN+rVV10's, and its conduction-band bottom 0.04 eV above r²SCAN+rVV10's, whose gap is 0.51 eV with the supercell's settings. These values leave out spin–orbit coupling, which narrows the ground state's gap by 0.31 eV. Unless it is said below, a deep level stays put while those edges move, so its depth changes by that edge's shift.", "The level (+2/0) takes more than one electron at once (negative U), and there the charge +1 lies 0.15 eV higher.", "At a charge of +2, its 3 nearest Bi (at first 3.04 Å away) move about 0.25 Å outwards. At a charge of 0, its 3 nearest Bi (at first 3.04 Å away) move by up to 0.3 Å inwards.", "At a charge of 0 the defect can capture a hole from the valence-band top, which frees 0.38 eV. The atoms then move, by 8.3 amu^½ Å in mass-weighted distance, and give 0.31 eV to phonons, so the emission peaks at 0.07 eV. Of that relaxation, 0.06 eV is the correction for the cell's size, mostly for the ions' polarisation beyond it. The motion and its forces are only those within the cell. By the forces that set off that motion, the phonons' mean energy is 7 meV, and so the Huang–Rhys factor is 45. That makes the band 0.11 eV wide at half its height in the cold, and 0.30 eV at 300 K. The two states' parabolas cross 0.00 eV up, which is the classical barrier to capture without light. Any error in HSE06's gap passes into these energies. This capture is at the level (+1/0), 0.38 eV above the valence-band top and 0.32 eV below the conduction-band bottom. That isn't among the levels above, since the state at a charge of +1 misses being stable by 0.15 eV where it comes nearest. In that state, with one unpaired electron and 44% of the atoms' spin on three Bi, its 3 nearest Bi (at first 3.04 Å away) move about 0.1 Å outwards. Stiff modes rule the phonons' mean energy, so the Huang–Rhys factor is a lower bound. By these energies so much of what the capture frees goes to phonons that it would hardly give light, so its peak and width are only for information. In our tests in GaN, this method's emission peaks were 0.15 to 0.9 eV too low.", "No run was made at a negative charge, since the search stops where PBEsol shows no level of the defect's own for more electrons, so such a state isn't ruled out. Not every starting structure settled in the search for a distortion that traps an electron at a charge of +2, so a lower state at a charge of +1 may have been missed."]}, "run_times": {"this_property": ["Our DFT code, r²SCAN single point, 2 runs (5 atoms): 3 s (64 k-points) and 4 s (338 k-points) on 4 vCPUs (AMD EPYC).", "Our DFT code, r²SCAN single point with band energies, 3 runs (5 atoms): from 6 s (147 k-points, bands at 3 k-points) to 7 s (147 k-points, bands at 88 k-points) on 4 vCPUs (AMD EPYC), summing to 19 s.", "Our DFT code, HSE06 single point with band energies (5 atoms, 100 k-points, bands at 4 k-points): 6.5 min on 16 vCPUs (AMD EPYC).", "Our DFT code, r²SCAN DFPT Γ-point phonons, permittivity and Born charges with their ground state (5 atoms, 338 k-points, further k-points of its own for the field's response): 79 s on 16 vCPUs (AMD EPYC).", "pydefect, finite-size charge corrections, 8 runs: 2 s each on 4 vCPUs (Intel Xeon), summing to 16 s.", "Its runs, timed or not, include those on the perfect crystal, and any on an element, but not those behind its hull of competing phases."]}}